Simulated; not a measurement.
{"formula": "NaLiCuBr3", "space_group": "P2_1/m", "property": "spin–orbit splittings at the band edges", "method": {"name": "r²SCAN with spin–orbit coupling", "program": "dft", "known_error": "In our tests on 11 semiconductors with no atom heavier than tellurium, r²SCAN's split-off energies were typically 5% under the measured ones (in Carrier and Wei, arXiv:cond-mat/0403409), while its gaps are usually too narrow, and its spin splittings have had only one test against measurement (Sakano et al., arXiv:1205.3005)."}, "notes": ["The bands, and so the gap, were made self-consistent with spin–orbit coupling, with no atom moved.", "The crystal has an inversion, which with time reversal keeps every level twofold, so no band's spins are split.", "The remaining notes are on the crystal's structure and ground state.", "r²SCAN binds monovalent Cu in halides too weakly against divalent Cu and the metal, by 0.3 to 0.5 eV for each Cu atom in our tests against measurement. So it makes the real CuCl, CuBr and CuI unstable, and halides with less Cu too stable.", "r²SCAN puts Cu's and Ag's filled d levels too high, so such a compound's gap is typically 1 to 2 eV too narrow, and can close."], "values": {"r²SCAN_gap_without_the_coupling_eV": 2.2, "r²SCAN_gap_with_the_coupling_eV": 2.19, "valence_top_at": "Γ", "conduction_bottom_at": "Γ", "valence_spin_splitting_meV": 0, "valence_spin_splitting_coefficient_α_eV_Å": 0, "conduction_spin_splitting_meV": 0, "conduction_spin_splitting_coefficient_α_eV_Å": 0}, "structure": {"cell": {"a": 8.049, "b": 3.922, "c": 9.27, "beta": 102.83}, "sites": [["Na", "2e", 0.186, 0.25, 0.21], ["Li", "2e", 0.6485, 0.25, 0.1326], ["Cu", "2e", 0.0727, 0.25, 0.576], ["Br", "2e", 0.0987, 0.25, 0.8476], ["Br", "2e", 0.5688, 0.25, 0.8428], ["Br", "2e", 0.7585, 0.25, 0.479]], "relaxed_in": "r²SCAN", "starting_structure": "a calculated one from the Alexandria database"}, "ground_state": {"method": "r²SCAN", "program": "dft", "energy_above_hull_meV_per_atom": 39, "magnetic_order": "none"}, "notes_on_the_results": {"notes": ["Without the coupling, neither edge is a threefold level that lies clear of the other bands, so no split-off energy is given."]}, "run_times": {"this_property": ["r²SCAN+SOC single point with band energies (12 atoms, 36 k-points, with a search for the band edges over many further k-points): 15 s on 16 vCPUs (Intel Xeon)."]}}